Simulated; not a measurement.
{"formula": "Mg2Ag8Sn", "space_group": "C2/m", "property": "relaxed structure and formation energy", "method": {"name": "r²SCAN", "program": "dft", "known_error": "On alloys and other crystals with few anions or none in our tests, it missed measured formation enthalpies by 0.05 eV per atom and volumes by 1.5% on average. Its competing phases and elements may have used any of our builds. Put on one zero, their energies agreed within 0.13 meV per atom in nine of ten, but about one magnetic run in fifty ended in another state."}, "notes": ["A learned potential took the relaxation's first steps, and DFT finished it. No distortion of lower symmetry was looked for, except any that an order of spins or orbitals brings, so the crystal may be unstable against one.", "The values with spin–orbit coupling rest on a further run, with no atom moved. All the others leave it out.", "The hull is built from a list of measured and predicted phases of these elements, in the same method. Most of those were relaxed by a learned potential and then loosely by DFT, which in a few left the potential's cell as it was.", "In our tests the cohesive energies of 22 transition metals missed by 0.4 eV per atom on average, and a compound carries its elements' errors in proportion.", "The states at the Fermi level are averaged over about 0.1 eV.", "A label such as Ag1 counts that element's sites, in the structure's order.", "The formation energy is relative to hcp Mg, fcc Ag and grey Sn.", "Our list of phases has no other structure of this formula, so none was compared.", "r²SCAN puts grey tin, the reference for Sn, about 0.1 eV per atom too far below white tin, the metal (against the real difference in Mehl et al., arXiv:2010.07168). So a metal's formation energy can be about 0.1 eV too high for each Sn atom, as our fit to measured intermetallics also finds, with a wide scatter. That changes its energy above the hull only where elemental Sn is a competing phase."], "structure": {"cell": {"a": 14.874, "b": 4.211, "c": 6.569, "beta": 105.5}, "sites": [["Mg", "4i", 0.2776, 0, 0.3515], ["Ag", "4i", 0.0944, 0, 0.4555], ["Ag", "4i", 0.1811, 0, 0.9073], ["Ag", "4i", 0.3571, 0, 0.81], ["Ag", "4i", 0.4571, 0, 0.2792], ["Sn", "2a", 0, 0, 0]], "relaxed_in": "r²SCAN", "before_relaxation": {"source": "a calculated one from the Alexandria database", "space_group": "C2/m", "cell": {"a": 14.981, "b": 4.246, "c": 6.679, "beta": 106.14}, "sites": [["Mg", "4i", 0.2776, 0, 0.3497], ["Ag", "4i", 0.0949, 0, 0.4564], ["Ag", "4i", 0.1814, 0, 0.9082], ["Ag", "4i", 0.3573, 0, 0.8088], ["Ag", "4i", 0.4567, 0, 0.2781], ["Sn", "2a", 0, 0, 0]]}}, "values": {"formation_energy_eV_per_atom": -0.068, "energy_above_hull_meV_per_atom": 27, "cohesive_energy_eV_per_atom": 2.76, "band_gap_eV": 0.0, "states_at_fermi_level_per_eV_per_atom": 0.26, "unenhanced_sommerfeld_coefficient_mJ_per_K2_per_mol_of_atoms": 0.62, "density_g_per_cm3": 8.63, "volume_Å3_per_atom": 18.02, "magnetic_order": "none", "formation_energy_with_spin_orbit_eV_per_atom": -0.068, "band_gap_with_spin_orbit_eV": 0.0, "states_at_fermi_level_with_spin_orbit_per_eV_per_atom": 0.26, "dimensions_of_bonding": 3, "is_polar": false, "nearest_neighbours_Å": {"Mg–Ag": 2.83, "Ag–Ag": 2.84, "Ag–Sn": 2.92}, "neighbours": {"Mg": "10 Ag at 2.83 to 2.98 Å and 2 Mg at 3.13 Å [cuboctahedron]", "Ag1": "3 Mg (2 at 2.89 and 1 at 2.98 Å), 8 Ag at 2.90 to 3.02 Å and 1 Sn at 2.95 Å [cuboctahedron]", "Ag2": "8 Ag at 2.86 to 2.97 Å, 3 Mg (2 at 2.87 and 1 at 2.89 Å) and 1 Sn at 2.92 Å [cuboctahedron]", "Ag3": "7 Ag at 2.86 to 3.04 Å, 3 Mg (2 at 2.90 and 1 at 2.93 Å) and 2 Sn at 3.01 Å [cuboctahedron]", "Ag4": "1 Mg at 2.83 Å, 9 Ag at 2.84 to 3.04 Å and 2 Sn at 2.97 Å [cuboctahedron]", "Sn": "12 Ag at 2.92 to 3.01 Å [cuboctahedron]"}, "lowest_mixture_of_other_formulas": [{"formula": "Mg3Ag13", "space_group": "P4mm", "share_of_atoms": 0.727, "formation_energy_eV_per_atom": -0.098, "structure_is_by_analogy": true}, {"formula": "MgAg3", "space_group": "Cmcm", "share_of_atoms": 0.182, "formation_energy_eV_per_atom": -0.13, "structure_is_by_analogy": true}, {"formula": "Sn", "share_of_atoms": 0.091}], "energy_above_that_mixture_meV_per_atom": 27}, "notes_on_the_results": {"notes": ["The relaxed crystal is itself among the listed phases, one from Alexandria.", "No lower state came from starting with parallel spins."]}, "run_times": {"relaxation_and_ground_state": ["The learned potential PET-MAD, first guess at the structure, which DFT may not use (11 atoms): 12 s on 4 vCPUs (Intel Xeon).", "r²SCAN single point, 2 runs (11 atoms): 31 s (200 k-points, light settings) and 32 s (64 k-points, spin-polarised) on 4 vCPUs (Intel Xeon).", "r²SCAN single point, 3 runs (11 atoms): from 5 s (200 k-points, spin-polarised, light settings) to 33 s (450 k-points) on 16 vCPUs, summing to 58 s.", "r²SCAN relaxation, 2 runs (11 atoms): 9 s (200 k-points, 7 steps) and 37 s (450 k-points, 5 steps) on 16 vCPUs.", "r²SCAN single point with band energies (11 atoms, 240 k-points, bands at 314 k-points): 12 s on 16 vCPUs (AMD EPYC).", "r²SCAN single point with density of states (11 atoms, 135 k-points, 1,080-point k-mesh for the density of states): 17 s on 16 vCPUs (Intel Xeon).", "r²SCAN+SOC single point with density of states (11 atoms, 135 k-points, 1,080-point k-mesh for the density of states): 93 s on 16 vCPUs (Intel Xeon).", "Together these used 65 vCPU-minutes."]}}